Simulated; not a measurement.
{"title": "Selective deposition: Hf(NMe₂)₄ [tetrakis(dimethylamido)hafnium] on a layer of the inhibitor AcOH [acetic acid] on amorphous Ta₂O₅ with 4.7 OH per nm²", "layer": {"each_molecule_binds_by": "AcOH + OH* → C₂H₃O₂* + H₂O", "molecules_in_the_full_cell": 5, "molecules_per_nm2": 3.9, "note": "The layer is taken as given here, whether or not it would form and last at a process's temperature. Its groups differ in their H atoms, and by their shortest bonds the cell has 4 C₂H₃O₂ and 1 C₂H₄O₂."}, "notation": "A star marks what is bound to the surface, and an inhibitor's group is written as its formula in square brackets.", "series": [{"series": "Selective deposition: Hf(NMe₂)₄ [tetrakis(dimethylamido)hafnium] on a layer of AcOH [acetic acid] on each surface", "what_changes": "the surface"}, {"series": "Selective deposition: each precursor on a layer of AcOH [acetic acid] on amorphous Ta₂O₅ with 4.7 OH per nm²", "what_changes": "the precursor"}, {"series": "Selective deposition: Hf(NMe₂)₄ [tetrakis(dimethylamido)hafnium] on a layer of each inhibitor on amorphous Ta₂O₅ with 4.7 OH per nm²", "what_changes": "the inhibitor"}], "method": {"slab": "The slab was cut from a glass that the learned potential PET-MAD-S 1.6 quenched from the melt, and that r²SCAN+rVV10 relaxed to zero stress. Its lower part is held, and carries three split water molecules. That potential placed the water, and annealed the slab, and r²SCAN+rVV10 then chose among several forms. Learned potentials proposed the layer's packing. For this record DFT relaxed all but the 49 held atoms of the slab's 127 (Ta₂₄C₁₀H₂₂O₇₁), in a periodic cell of 11.13 by 11.42 Å at 92° (1.27 nm²) that is 30 Å high. Those atoms and that height are the full layer's.", "dft": "Plane-wave PAW DFT, with a cutoff of 540 eV (around which the plane waves fade out), the Γ point alone, Gaussian smearing of 0.01 eV and a dipole correction. Each gas is one molecule in a box, at the same cutoff. Structures were converged on r²SCAN+rVV10's own forces, to 0.05 eV/Å, or at worst 0.1, unless a doubt says otherwise, by our optimiser, in which a learned potential only chooses the next point. Each energy is then a single point with a search for lower electronic states, magnetic ones included. The values in HSE06-D3(BJ), optB88-vdW and rev-vdW-DF2 are such single points on r²SCAN+rVV10's structures, and not those methods' own minima or saddles.", "search": "The structures were proposed by the potential PET-MAD (PET-MAD-S 1.6, learned from r²SCAN without spin), with D3(BJ) added. For binding, the whole precursor was dropped on the layer from up to 32 starts, and the lowest were briefly annealed with the layer. A reaction's own start counts as bound too, unless the potential's way in to it has a hump that would hinder it. A lower start behind such a hump is noted, or listed as a reaction if it binds by over 1.8 eV. Each search's energies count from the lowest, in DFT, of a few forms of the layer alone, among them any lower one that it had itself made. These reactions were searched, unless a note says otherwise: the sort that is fastest on the clean face and up to two others, at the roomiest places that the layer leaves, and the likeliest of a few sorts of attack on the inhibitor. For each, the precursor was lowered into the layer from up to 32 starts, held with its bonds half made, and annealed. The lowest structures were climbed to saddles, or scanned along those bonds. Where the top was low, the precursor was also drawn back out by stages, to look for a higher point on its way in. DFT then converged the best path's top and its products, but didn't follow the path between them. A saddle has a negative curvature in DFT along the reacting bonds, and may have soft unstable motions besides. Where none was reached, the top is a structure that springs held, without the springs' energy, which can lie above or below the true saddle. Where the way in has a top too, the values are for the one whose free energy at 500 K is estimated to be higher, and each rate takes whichever is higher by its own method and temperature. A second learned potential also annealed some of the best structures, and its structure is used where DFT found that clearly lower. A lower pose or path, or another reaction altogether, may exist.", "warnings": "The optimiser's points go through the program's interface for dynamics, which can warn of a trajectory's energy whenever the search jumps to an unrelated structure. A real change of electronic state at a given structure shows against its single point, and is then listed as a doubt.", "states": "All of these are r²SCAN+rVV10's, unless a key names another method. An atom's number is its place in the cell, and a bonded neighbour is any atom within about 1.3 times the sum of the covalent radii, which at a saddle can be a mere contact. Energies count from the surface before the step, with any arriving gas far away. A slab's gap and edges are those of the whole thin slab at its k-points, surface states and underside included, so they aren't the material's own. The dipole is the whole cell's, and is positive where its positive end is on top. The room above a site is the mean distance to the inhibitors' nearest heavy atom from points 1.5, 3 and 4.5 Å above it, each counted up to 6 Å. Positions are those of the precursor and the atoms that hold it, with the vacuum along +z.", "rates": "Rates are by transition-state theory, from each named method's energies on r²SCAN+rVV10's structures, with a value for each temperature. The spread is the range of the methods' logarithms. rev-vdW-DF2 and optB88-vdW are close kin, so their agreement shows little. Gases are ideal, with their translation, rigid rotation, symmetry number and spin. Estimated vibrations come from a rule of ours, which turns a gas's rigid motions into soft vibrations and is fitted to calculated ones, so their prefactors are only typical ones. On 919 calculated states, most of them outside that fit, it misses the free energy's thermal part by 12% on average (about 13-fold in a rate at 280 °C), and by far more with bulky ligands, so it's shifted to match a like calculated state where there is one. For a bulky precursor that is bonded or reacting on an insulator's layer, that shift instead comes from fits of ours to how tightly its structure is held, made on about 4,000 calculated states. With each face left out in turn, they miss those states' thermal part by 5% on average (about threefold in a rate at 250 °C). They're less sure in the most crowded states, and at a top that is no saddle. Every site is taken to cover 0.2 nm², to match the calculated one, to ignore its neighbours and to trap each molecule that strikes it while it's empty. Desorption follows from that by detailed balance. “At once” marks a constant over kT/h, about 10¹³ s⁻¹, where this theory fails and no spread is given. A reaction's rate is how fast an unreacted site is converted for good, if that were its only reaction. A product can fall back until its by-product leaves, or until a further step uses it up, which is assumed to take a second. Only the time that a site spends unreacted is counted, so a rate can exceed that step's. A reaction with no barrier, whose product lies below the bound molecule, is taken straight from the gas, with no wait as that molecule, so its rate is an upper limit. The rate includes the wait for a molecule, so it can't exceed the collisions, and methods that all reach that limit may still differ on the barrier. Tunnelling, other conformers and a weakly bound molecule's free gliding are left out, so the spread isn't the whole error. These are single steps on an ideal face, and not rates of growth."}, "known_errors": ["This method's transition states missed our check against measurements: r²SCAN+rVV10 put 18 of 19, mostly of small molecules on silicon and metals, lower against the gas than experiments do, and was off by 0.38 eV on average (76% of their mean size, or 3.7 decades in a rate at 250 °C), and rev-vdW-DF2 by 0.30 eV (59%). A second check judged r²SCAN+rVV10's mean errors by pass marks that we fixed beforehand. Its measurements are mostly of small molecules, and its desorptions mostly of weakly bound ones, near 200 K. The 55 free-energy barriers to desorption from metals were 22% off, mostly too high, which passes, but is no better than guessing one value for all (rev-vdW-DF2 was 30% off, mostly too low, and misses). Without Au and Ag r²SCAN+rVV10's error is 32%, which would miss. The 31 on bare oxides and graphite were 18% off, which passes (rev-vdW-DF2 was 29% off, and misses). The 20 prefactors of desorption were 1.5 decades off, mostly too high, which only just passes, but is no better than guessing one value for all. The 16 free-energy barriers to a first reaction on metals were 26% off, mostly too low, which misses (rev-vdW-DF2 was 26% off, mostly too low, and misses). The 14 free-energy barriers to a layer's decomposition on metals were 51% off, mostly too high, which misses, and is no better than guessing one value for all (rev-vdW-DF2 was 50% off, and misses). The worst was four times too high, in a perfect layer that left its fragments no free site, and 3 more layers gave no value. The 10 chances that a precursor reacts at a collision were 4.2 decades off, too high in 8, which misses, and is no better than guessing one value for all (rev-vdW-DF2 was 4.0 decades off, too high in 8, and misses). About half of those references are our estimates from the dose that saturates a face, whereas the calculation is for its best site. The 12 chances that H₂ or CH₄ reacts at a collision with a metal were 1.6 decades off, too high in 12, which passes (rev-vdW-DF2 was 1.0 decades off, too high in 10, and passes). The 43 full layers' densities were 27% off, which misses. On metals the outcome was right for 42 of 43 molecules that react on heating, and 18 of 27 that leave whole, which misses. Another 5 of its slowest cases hadn't ended. No rate was checked for a precursor of Mo, Ru or Hf, on a native oxide, or for any precursor on a layer.", "The layer is one packing in a small periodic cell, on an ideal slab, and a missing molecule repeats in every cell. A real layer has a range of gaps, and boundaries and dirt, and can spread aside to make room. A co-reactant can also change it, as by hydrolysing a silane's remaining ligands. So these numbers don't say whether a real film grows. No barrier in a layer has been checked against a measurement.", "Forty cases on layers were searched again, from another seed and with twice the effort. In r²SCAN+rVV10, 76 bound states moved by 0.06 eV on average (5% of the binding), and three were lower by 0.2 to 0.9 eV. 126 reactions' tops moved by 0.15 eV (13% of their mean distance from the gas's level): 12 were lower by 0.2 to 1.3 eV, and 14 higher by 0.2 to 1.0. So the fastest rate at 250 °C moved over a hundredfold on 17 of 75 faces. Both searches share their potentials and their rules for sites, and can miss the same path.", "Outside the rates, energies are electronic ones, extrapolated to no smearing, with no zero-point, thermal or entropy terms and no spin–orbit coupling. They hold for this slab and coverage, and the slab's size wasn't varied for this case.", "These are calculated steps on ideal slabs, and no forecast of whether or where a film grows, even where the methods agree. A rule that we built on such steps called 22 of 50 published cases of selective deposition rightly (44%), where always saying “no selectivity” gets 25.", "The Ta₂O₅ slab isn't in its lowest form. The values here count from the slab as it was prepared, unless they say otherwise."], "doubts": ["This is one patch of 1.3 nm² of one glass, whose sites differ from each other and from other patches'."], "on_the_full_layer": {"the_layer_alone": {"room_above_the_roomiest_site_Å": 4.2, "gap_eV": {"r²SCAN+rVV10": 3.06, "HSE06-D3(BJ)": 4.28}, "band_edges_from_the_vacuum_eV": {"r²SCAN+rVV10": {"highest_filled": -5.87, "lowest_empty": -2.81}, "HSE06-D3(BJ)": {"highest_filled": -6.75, "lowest_empty": -2.48}}, "dipole_e_Å": 0.45}, "binding": {"value": {"quantity": "adsorption energy of the whole precursor, which is negative where it binds", "eV": {"r²SCAN+rVV10": -1.2, "HSE06-D3(BJ)": -1.19, "optB88-vdW": -1.41, "rev-vdW-DF2": -0.92}, "agreement": "The slab's 4 methods with dispersion agree on the sign, and span 0.49 eV, or 41% of r²SCAN+rVV10's value."}, "held_by": "bonding of its Hf to an inhibitor's O", "shortest_distances_Å": {"its Hf to an inhibitor's O": 2.29}, "height_of_its_Hf_above_the_undisturbed_layer's_highest_heavy_atom_Å": -0.2, "bader_charge_of_the_bound_molecule_e": 0.04}, "reactions": [{"sort": "an attack at the inhibitor's own O–H", "equation": "[C₂H₃O₂]H* + Hf(NMe₂)₄ → [C₂H₃O₂]Hf(NMe₂)₃* + HNMe₂", "outcome": "No barrier to the change of bonds was calculated, since in the learned potential this path's top lay over 0.4 eV under the gas, and the precursor didn't stay whole at its start.", "values": [{"quantity": "reaction energy with all the products on the surface, from the layer and the gas apart", "eV": {"r²SCAN+rVV10": -2.85, "HSE06-D3(BJ)": -2.73, "optB88-vdW": -2.94, "rev-vdW-DF2": -2.41}, "agreement": "The slab's 4 methods with dispersion agree on the sign, and span 0.53 eV, or 19% of r²SCAN+rVV10's value."}, {"quantity": "reaction energy with its last product in the gas, from the layer and the gas apart", "eV": {"r²SCAN+rVV10": -2.0, "HSE06-D3(BJ)": -2.06, "optB88-vdW": -2.12, "rev-vdW-DF2": -1.78}, "agreement": "The slab's 4 methods with dispersion agree on the sign, and span 0.34 eV, or 17% of r²SCAN+rVV10's value."}], "states": [{"state": "the products on the surface", "energy_eV": -2.85, "lengths_Å": {"H92–N130": 1.02, "Hf128–O109": 2.26, "O109–H92": 2.45, "Hf128–N130": 2.42}, "height_of_its_Hf_above_the_undisturbed_layer's_highest_heavy_atom_Å": -0.2, "bonded_neighbours_Å": {"H92": "N130 1.02", "O109": "C108 1.25, Hf128 2.26", "Hf128": "N148 2.06, N139 2.07, N157 2.09, N130 2.42, O95 2.22, O109 2.26", "N130": "H92 1.02, C131 1.47, C129 1.47, Hf128 2.42"}, "bader_charges_e": {"H92": 0.43, "O109": -1.29, "Hf128": 2.55, "N130": -1.14}, "gap_eV": {"r²SCAN+rVV10": 1.13, "HSE06-D3(BJ)": 2.0}, "dipole_e_Å": 0.0}, {"state": "the surface without what leaves", "energy_eV": -2.0, "lengths_Å": {"Hf128–O109": 2.16}, "height_of_its_Hf_above_the_undisturbed_layer's_highest_heavy_atom_Å": -0.5, "bonded_neighbours_Å": {"O109": "C108 1.25, Hf128 2.16", "Hf128": "N139 2.02, N157 2.04, N148 2.05, O109 2.16, O95 2.21"}, "bader_charges_e": {"O109": -1.28, "Hf128": 2.5}, "gap_eV": {"r²SCAN+rVV10": 1.46, "HSE06-D3(BJ)": 2.35}, "dipole_e_Å": 0.1}], "positions_Å": {"the products on the surface": "H92 4.37 7.71 18.15; O95 3.01 5.55 17.73; C108 2.05 8.29 17.60; O109 1.99 7.81 18.74; Hf128 2.98 6.12 19.87; C129 5.17 8.62 19.75; N130 4.83 7.40 19.00; C131 6.04 6.70 18.56; H132 4.29 9.27 19.81; H133 5.49 8.37 20.76; H134 5.98 9.16 19.24; H135 5.76 5.81 18.00; H136 6.62 6.38 19.43; H137 6.67 7.34 17.93; C138 5.55 5.25 21.44; N139 4.39 4.85 20.69; C140 4.35 3.40 20.61; H141 6.49 4.89 20.98; H142 5.61 6.33 21.54; H143 5.54 4.83 22.46; H144 3.45 3.05 20.11; H145 4.38 2.94 21.61; H146 5.21 3.01 20.05; C147 2.23 8.67 21.62; N148 2.72 7.31 21.54; C149 3.05 6.86 22.88; H150 1.97 9.07 20.64; H151 2.98 9.34 22.08; H152 1.33 8.73 22.26; H153 3.39 5.82 22.88; H154 3.84 7.48 23.34; H155 2.17 6.93 23.55; C156 0.94 4.44 21.36; N157 1.43 4.72 20.02; C158 1.05 3.63 19.16; H159 1.17 5.26 22.05; H160 -0.16 4.31 21.36; H161 1.37 3.52 21.77; H162 1.20 3.87 18.11; H163 1.58 2.69 19.38; H164 -0.02 3.39 19.28"}}], "not_searched": ["The layer leaves no site for exchange of its NMe₂ with the face's O–H.", "The layer leaves no site for a reaction in which the face's O–H bond parts.", "The clean face's reaction Hf(NMe₂)₄ → Hf(NMe₂)₃* + NMe₂* wasn't searched here."], "rates": {"celsius": [150, 250, 350], "gas_pressure_Pa": 10, "log10_collisions_with_a_site_per_second": [4.1, 4.1, 4.0], "the_whole_molecule": {"vibrations": "estimated", "entropy_of_adsorption_J_per_mol_K_at_250_C_and_1_bar": -264, "desorption": {"log10_prefactor_per_second_at_250_C": 21.7, "arrhenius_activation_energy_eV_at_250_C": {"r²SCAN+rVV10": 1.11, "optB88-vdW": 1.32, "HSE06-D3(BJ)": 1.1}, "log10_rate_constant_per_second": {"r²SCAN+rVV10": [8.4, 11.0, 12.7], "rev-vdW-DF2": [11.8, "at once", "at once"], "optB88-vdW": [5.9, 8.9, 10.9], "HSE06-D3(BJ)": [8.6, 11.1, 12.8], "spread": [5.9, null, null]}}, "log10_share_of_sites_taken_if_it_did_not_react": {"r²SCAN+rVV10": [-4.3, -6.9, -8.6], "rev-vdW-DF2": [-7.6, -9.6, -10.9], "optB88-vdW": [-1.8, -4.8, -6.9], "HSE06-D3(BJ)": [-4.4, -7.0, -8.7], "spread": [5.8, 4.8, 4.0]}}, "reactions": [{"equation": "[C₂H₃O₂]H* + Hf(NMe₂)₄ → [C₂H₃O₂]Hf(NMe₂)₃* + HNMe₂, where the inhibitor's group is in square brackets", "note": "No barrier was found on the path to its product, so its rate is an upper limit.", "vibrations": "estimated", "desorption_of_its_by_product": {"log10_prefactor_per_second_at_250_C": 19.2, "arrhenius_activation_energy_eV_at_250_C": {"r²SCAN+rVV10": 0.73, "optB88-vdW": 0.71}, "log10_rate_constant_per_second": {"r²SCAN+rVV10": [10.5, 12.1, "at once"], "rev-vdW-DF2": [12.9, "at once", "at once"], "optB88-vdW": [10.8, 12.4, "at once"], "HSE06-D3(BJ)": [12.6, "at once", "at once"], "spread": [2.4, null, null]}}, "log10_chance_that_a_colliding_molecule_reacts_before_it_leaves": {"r²SCAN+rVV10": [0.0, 0.0, 0.0], "rev-vdW-DF2": [0.0, 0.0, 0.0], "optB88-vdW": [0.0, 0.0, 0.0], "HSE06-D3(BJ)": [0.0, 0.0, 0.0], "spread": [0.0, 0.0, 0.0]}, "log10_rate_per_site_per_second": {"r²SCAN+rVV10": [4.1, 4.1, 4.0], "rev-vdW-DF2": [4.1, 4.1, 4.0], "optB88-vdW": [4.1, 4.1, 4.0], "HSE06-D3(BJ)": [4.1, 4.1, 4.0], "spread": [0.0, 0.0, 0.0]}}]}}, "on_the_layer_with_one_molecule_missing": {"the_layer_alone": {"room_above_the_roomiest_site_Å": 3.7, "gap_eV": {"r²SCAN+rVV10": 3.11, "HSE06-D3(BJ)": 4.34}, "band_edges_from_the_vacuum_eV": {"r²SCAN+rVV10": {"highest_filled": -5.52, "lowest_empty": -2.41}, "HSE06-D3(BJ)": {"highest_filled": -6.39, "lowest_empty": -2.05}}, "dipole_e_Å": 0.73}, "binding": {"value": {"quantity": "adsorption energy of the whole precursor, which is negative where it binds", "eV": {"r²SCAN+rVV10": -1.53, "HSE06-D3(BJ)": -1.52, "optB88-vdW": -1.72, "rev-vdW-DF2": -1.24}, "agreement": "The slab's 4 methods with dispersion agree on the sign, and span 0.48 eV, or 31% of r²SCAN+rVV10's value."}, "held_by": "bonding of its Hf to an inhibitor's O", "shortest_distances_Å": {"its Hf to an inhibitor's O": 2.25}, "height_of_its_Hf_above_the_undisturbed_layer's_highest_heavy_atom_Å": -0.6, "bader_charge_of_the_bound_molecule_e": 0.04}, "reactions": [{"sort": "exchange of its NMe₂ with the face's O–H", "equation": "O–H* + Hf(NMe₂)₄ → O–Hf(NMe₂)₃* + HNMe₂"}, {"sort": "an attack at the inhibitor's own O–H", "equation": "[C₂H₃O₂]H* + Hf(NMe₂)₄ → [C₂H₃O₂]Hf(NMe₂)₃* + HNMe₂", "outcome": "DFT converged a saddle, which in the learned potential leads from the whole precursor to the products. On the way in between the inhibitors, the potential found no hump that lay above both its own top of the reaction and a level 1.1 eV under the gas.", "values": [{"quantity": "energy of the saddle, from the layer and the gas apart", "eV": {"r²SCAN+rVV10": -1.26, "HSE06-D3(BJ)": -1.25, "optB88-vdW": -1.45, "rev-vdW-DF2": -1.03}, "agreement": "The slab's 4 methods with dispersion agree on the sign, and span 0.42 eV, or 33% of r²SCAN+rVV10's value."}, {"quantity": "barrier, from the bound precursor to the saddle", "eV": {"r²SCAN+rVV10": 0.27, "HSE06-D3(BJ)": 0.27, "optB88-vdW": 0.27, "rev-vdW-DF2": 0.2}, "agreement": "The slab's 4 methods with dispersion span 0.07 eV, or 26% of r²SCAN+rVV10's value."}, {"quantity": "reaction energy with all the products on the surface, from the layer and the gas apart", "eV": {"r²SCAN+rVV10": -2.99, "HSE06-D3(BJ)": -2.9, "optB88-vdW": -3.05, "rev-vdW-DF2": -2.56}, "agreement": "The slab's 4 methods with dispersion agree on the sign, and span 0.49 eV, or 16% of r²SCAN+rVV10's value."}, {"quantity": "reaction energy with its last product in the gas, from the layer and the gas apart", "eV": {"r²SCAN+rVV10": -2.17, "HSE06-D3(BJ)": -2.22, "optB88-vdW": -2.25, "rev-vdW-DF2": -1.92}, "agreement": "The slab's 4 methods with dispersion agree on the sign, and span 0.33 eV, or 15% of r²SCAN+rVV10's value."}], "states": [{"state": "the reaction's top", "energy_eV": -1.26, "lengths_Å": {"H94–N125": 2.39, "Hf123–O111": 3.79, "O111–H94": 1.0, "Hf123–N125": 2.09}, "height_of_its_Hf_above_the_undisturbed_layer's_highest_heavy_atom_Å": 0.1, "bonded_neighbours_Å": {"H94": "O111 1.00", "O111": "H94 1.00, C110 1.30", "Hf123": "N152 2.06, N134 2.06, N143 2.08, N125 2.09, O97 2.31", "N125": "C124 1.45, C126 1.45, Hf123 2.09"}, "bader_charges_e": {"H94": 0.65, "O111": -1.21, "Hf123": 2.47, "N125": -1.25}, "gap_eV": {"r²SCAN+rVV10": 1.25, "HSE06-D3(BJ)": 2.16}, "dipole_e_Å": 0.15}, {"state": "the products on the surface", "energy_eV": -2.99, "lengths_Å": {"H94–N125": 1.02, "Hf123–O111": 2.27, "O111–H94": 2.53, "Hf123–N125": 2.4}, "height_of_its_Hf_above_the_undisturbed_layer's_highest_heavy_atom_Å": -0.3, "bonded_neighbours_Å": {"H94": "N125 1.02", "O111": "C110 1.25, Hf123 2.27", "Hf123": "N152 2.07, N134 2.07, N143 2.09, N125 2.40, O97 2.18, O111 2.27", "N125": "H94 1.02, C124 1.47, C126 1.47, Hf123 2.40"}, "bader_charges_e": {"H94": 0.43, "O111": -1.28, "Hf123": 2.56, "N125": -1.14}, "gap_eV": {"r²SCAN+rVV10": 1.41, "HSE06-D3(BJ)": 2.32}, "dipole_e_Å": 0.3}, {"state": "the surface without what leaves", "energy_eV": -2.17, "lengths_Å": {"Hf123–O111": 2.18}, "height_of_its_Hf_above_the_undisturbed_layer's_highest_heavy_atom_Å": -0.6, "bonded_neighbours_Å": {"O111": "C110 1.26, Hf123 2.18", "Hf123": "N152 2.03, N143 2.03, N134 2.08, O97 2.17, O111 2.18"}, "bader_charges_e": {"O111": -1.27, "Hf123": 2.52}, "gap_eV": {"r²SCAN+rVV10": 1.71, "HSE06-D3(BJ)": 2.63}, "dipole_e_Å": 0.36}]}, {"sort": "the reaction of a pose as DFT relaxed it", "equation": "Hf(NMe₂)₄ → its products* (H–N formed)", "outcome": "A pose that the learned potential had reached from the gas, with springs keeping the precursor whole, reacted as DFT relaxed it. No barrier before that pose was searched for.", "values": [{"quantity": "reaction energy with all the products on the surface, from the layer and the gas apart", "eV": {"r²SCAN+rVV10": -2.65, "HSE06-D3(BJ)": -2.81, "optB88-vdW": -2.86, "rev-vdW-DF2": -2.4}, "agreement": "The slab's 4 methods with dispersion agree on the sign, and span 0.46 eV, or 17% of r²SCAN+rVV10's value."}], "states": [{"state": "the products on the surface", "energy_eV": -2.65, "height_of_its_Hf_above_the_undisturbed_layer's_highest_heavy_atom_Å": -0.1, "other_changes_among_the_surface's_own_bonds": "Ta77–C103, Ta77–O104, O79–H93 and H94–O111 parted", "bonded_neighbours_Å": {"Hf123": "N125 2.02, N134 2.05, N143 2.07, N152 2.27, O104 2.19"}, "bader_charges_e": {"Hf123": 2.47}, "gap_eV": {"r²SCAN+rVV10": 2.33, "HSE06-D3(BJ)": 3.28}, "dipole_e_Å": 0.71}], "notes_on_the_results": {"doubts": ["Bonds that the equation doesn't show have changed in the products on the surface (H94–O97 formed), and its energy includes that."]}}], "not_searched": ["The layer leaves no site for a reaction in which the face's O–H bond parts.", "The clean face's reaction Hf(NMe₂)₄ → Hf(NMe₂)₃* + NMe₂* wasn't searched here."], "rates": {"celsius": [150, 250, 350], "gas_pressure_Pa": 10, "log10_collisions_with_a_site_per_second": [4.1, 4.1, 4.0], "the_whole_molecule": {"vibrations": "estimated", "entropy_of_adsorption_J_per_mol_K_at_250_C_and_1_bar": -258, "desorption": {"log10_prefactor_per_second_at_250_C": 21.4, "arrhenius_activation_energy_eV_at_250_C": {"r²SCAN+rVV10": 1.44, "rev-vdW-DF2": 1.14, "optB88-vdW": 1.63, "HSE06-D3(BJ)": 1.43}, "log10_rate_constant_per_second": {"r²SCAN+rVV10": [4.2, 7.5, 9.7], "rev-vdW-DF2": [7.7, 10.3, 12.1], "optB88-vdW": [1.9, 5.7, 8.2], "HSE06-D3(BJ)": [4.3, 7.6, 9.8], "spread": [5.8, 4.6, 3.9]}}, "log10_share_of_sites_taken_if_it_did_not_react": {"r²SCAN+rVV10": [-0.3, -3.4, -5.7], "rev-vdW-DF2": [-3.6, -6.2, -8.0], "optB88-vdW": [0.0, -1.6, -4.1], "HSE06-D3(BJ)": [-0.4, -3.5, -5.8], "spread": [3.6, 4.6, 3.9]}}, "reactions": [{"equation": "O–H* + Hf(NMe₂)₄ → O–Hf(NMe₂)₃* + HNMe₂"}, {"equation": "[C₂H₃O₂]H* + Hf(NMe₂)₄ → [C₂H₃O₂]Hf(NMe₂)₃* + HNMe₂, where the inhibitor's group is in square brackets", "vibrations": "estimated", "over_its_transition_state_from_the_bound_molecule": {"log10_prefactor_per_second_at_250_C": 13.0, "log10_rate_constant_per_second": {"r²SCAN+rVV10": [9.1, 9.8, 10.3], "rev-vdW-DF2": [9.9, 10.5, 10.9], "optB88-vdW": [9.1, 9.8, 10.3], "HSE06-D3(BJ)": [9.1, 9.8, 10.3], "spread": [0.8, 0.7, 0.6]}}, "log10_rate_per_site_per_second_if_it_were_the_only_reaction": {"r²SCAN+rVV10": [4.1, 4.1, 4.0], "rev-vdW-DF2": [4.1, 3.8, 2.8], "optB88-vdW": [4.1, 4.1, 4.0], "HSE06-D3(BJ)": [4.1, 4.1, 3.9], "spread": [0.0, 0.3, 1.2]}}, {"equation": "Hf(NMe₂)₄ → its products* (H–N formed)", "note": "No barrier was found on the path to its product. By r²SCAN+rVV10 at 350 °C its product mostly falls back, so its rate rests on the assumed further step, and would be higher if that is quicker.", "vibrations": "estimated", "log10_rate_per_site_per_second_if_it_were_the_only_reaction": {"r²SCAN+rVV10": [4.1, 4.1, 2.7], "rev-vdW-DF2": [4.1, 3.9, 0.8], "optB88-vdW": [4.1, 4.1, 3.9], "HSE06-D3(BJ)": [4.1, 4.1, 3.7], "spread": [0.0, 0.2, 3.1]}}]}}, "run_times": ["annealing of the layer with the learned potential PET-MAD and D3(BJ), 2 runs (122 to 127 atoms): 578 to 713 s each on 16 vCPUs (AMD EPYC).", "search for the precursor's poses on the layer with the learned potential PET-MAD and D3(BJ), 2 runs (159 to 164 atoms): 784 to 1,017 s each on 16 vCPUs (Intel Xeon).", "search for the precursor's reaction in the layer with the learned potential PET-MAD and D3(BJ), 3 runs (159 to 164 atoms): 3,325 to 3,834 s each on 16 vCPUs (Intel Xeon).", "r²SCAN+rVV10 relaxation of a molecule in the DFT code, with the learned potential PET-MAD choosing the steps (37 atoms): 101 s on 16 vCPUs (AMD EPYC).", "r²SCAN+rVV10 single point of a molecule in the DFT code, with a search for lower electronic states (37 atoms): 54 s on 16 vCPUs (AMD EPYC).", "r²SCAN+rVV10 relaxation, with the learned potential PET-MAD choosing the steps, 19 runs (122 to 164 atoms): 38 to 456 s each on 16 vCPUs (AMD EPYC, Intel Xeon).", "anneals by molecular dynamics, and relaxations with a learned potential, and not DFT, 4 runs (159 to 164 atoms): 152 to 165 s each on one shared H100.", "r²SCAN+rVV10 single point, with a search for lower electronic states, 14 runs (122 to 164 atoms): 105 to 349 s each on 16 vCPUs (AMD EPYC, Intel Xeon).", "r²SCAN+rVV10 relaxation of a molecule in the DFT code, with the learned potential PET-MAD choosing the steps (10 atoms): 20 s on 8 vCPUs (AMD EPYC).", "r²SCAN+rVV10 single point of a molecule in the DFT code, with a search for lower electronic states (10 atoms): 21 s on 8 vCPUs (AMD EPYC).", "rev-vdW-DF2 single point, with a search for lower electronic states, 3 runs (122 to 127 atoms): 55 to 57 s each on 16 vCPUs (AMD EPYC).", "optB88-vdW single point, with a search for lower electronic states, 3 runs (122 to 127 atoms): 52 to 84 s each on 16 vCPUs (AMD EPYC, Intel Xeon).", "HSE06-D3(BJ) single point, with a search for lower electronic states (127 atoms): 553 s on 16 vCPUs (AMD EPYC).", "rev-vdW-DF2 single point of a molecule in the DFT code, with a search for lower electronic states (37 atoms): 31 s on 16 vCPUs (AMD EPYC).", "optB88-vdW single point of a molecule in the DFT code, with a search for lower electronic states (37 atoms): 23 s on 16 vCPUs (AMD EPYC).", "HSE06-D3(BJ) single point of a molecule in the DFT code, with a search for lower electronic states (37 atoms): 22 s on one H200.", "rev-vdW-DF2 single point of a molecule in the DFT code, with a search for lower electronic states (10 atoms): 14 s on 8 vCPUs (AMD EPYC).", "optB88-vdW single point of a molecule in the DFT code, with a search for lower electronic states (10 atoms): 15 s on 8 vCPUs (AMD EPYC).", "HSE06-D3(BJ) single point of a molecule in the DFT code, with a search for lower electronic states (10 atoms): 18 s on 8 vCPUs (AMD EPYC).", "rev-vdW-DF2 single points on 3 structures in the DFT code, with a search for lower electronic states (164 atoms): 230 s on 16 vCPUs (AMD EPYC).", "optB88-vdW single points on 3 structures in the DFT code, with a search for lower electronic states (164 atoms): 281 s on 16 vCPUs (AMD EPYC).", "HSE06-D3(BJ) single points on 3 structures in the DFT code, with a search for lower electronic states (164 atoms): 78 s on one H100.", "r²SCAN+rVV10 search for a saddle in the DFT code, with the learned potential PET-MAD choosing the steps, 4 runs (159 atoms): 99 to 613 s each on 16 vCPUs (AMD EPYC, Intel Xeon).", "HSE06-D3(BJ) single point, with a search for lower electronic states, 2 runs (122 atoms): 20 s each on one H100.", "rev-vdW-DF2 single points on 8 structures in the DFT code, with a search for lower electronic states (159 atoms): 589 s on 16 vCPUs (AMD EPYC).", "optB88-vdW single points on 8 structures in the DFT code, with a search for lower electronic states (159 atoms): 532 s on 16 vCPUs (AMD EPYC).", "HSE06-D3(BJ) single points on 8 structures in the DFT code, with a search for lower electronic states (159 atoms): 173 s on one H100."]}